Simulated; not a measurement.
{"formula": "Cs2SeF6", "space_group": "P-3m1", "property": "relaxed structure and formation energy", "method": {"name": "r²SCAN", "program": "dft", "known_error": "On oxides and halides in our tests, it missed measured formation enthalpies by 0.07 eV per atom and volumes by 1% on average. Its competing phases and elements may have used any of our builds. Put on one zero, their energies agreed within 0.13 meV per atom in nine of ten, but about one magnetic run in fifty ended in another state."}, "notes": ["A learned potential took the relaxation's first steps, and DFT finished it. No distortion of lower symmetry was looked for, except any that an order of spins or orbitals brings, so the crystal may be unstable against one.", "The hull is built from a list of measured and predicted phases of these elements, in the same method. Most of those were relaxed by a learned potential and then loosely by DFT, which in a few left the potential's cell as it was.", "The formation energy is relative to bcc Cs, trigonal Se and F₂ molecules.", "Our list of phases has no other structure of this formula, so none was compared.", "The gap of a halide in r²SCAN is typically 25 to 35% too narrow, by our tests."], "structure": {"cell": {"a": 6.271, "c": 5.029}, "sites": [["Cs", "2d", "1/3", "2/3", 0.298], ["Se", "1a", 0, 0, 0], ["F", "6i", 0.1497, 0.8503, 0.7854]], "relaxed_in": "r²SCAN", "before_relaxation": {"source": "a calculated one from the Open Quantum Materials Database", "space_group": "P-3m1", "cell": {"a": 6.115, "c": 4.774}, "sites": [["Cs", "2d", "1/3", "2/3", 0.296], ["Se", "1a", 0, 0, 0], ["F", "6i", 0.1546, 0.8454, 0.7749]]}}, "values": {"formation_energy_eV_per_atom": -2.405, "energy_above_hull_meV_per_atom": 0, "cohesive_energy_eV_per_atom": 3.42, "band_gap_eV": 4.51, "gap_is_direct": false, "least_direct_gap_eV": 4.76, "density_g_per_cm3": 4.45, "volume_Å3_per_atom": 19.03, "magnetic_order": "none", "dimensions_of_bonding": 3, "is_polar": false, "nearest_neighbours_Å": {"Se–F": 1.95, "Cs–F": 3.16}, "neighbours": {"Cs": "12 F (3 at 3.16, 6 at 3.17 and 3 at 3.26 Å) [CsF₁₂ anticuboctahedron]", "Se": "6 F at 1.95 Å [SeF₆ octahedron]", "F": "1 Se at 1.95 Å and 4 Cs (1 at 3.16, 2 at 3.17 and 1 at 3.26 Å)"}, "lowest_mixture_of_other_formulas": [{"formula": "Cs3SeF7", "space_group": "P4/mbm", "share_of_atoms": 0.611, "formation_energy_eV_per_atom": -2.487, "structure_is_from": "Alexandria"}, {"formula": "CsSeF5", "space_group": "Pnma", "share_of_atoms": 0.389, "formation_energy_eV_per_atom": -2.262, "structure_is_by_analogy": true}], "energy_above_that_mixture_meV_per_atom": -6}, "notes_on_the_results": {"notes": ["The relaxed crystal is itself among the listed phases, one from OQMD.", "No moments survive from a start with parallel spins.", "The band gap is indirect, from H to Γ. The least direct gap lies at a point near k = (0, 0, 0.25). Here k is in the reciprocal axes of the conventional cell."]}, "run_times": {"relaxation_and_ground_state": ["The learned potential PET-MAD, first guess at the structure, which DFT may not use (9 atoms): 13 s on 4 vCPUs (Intel Xeon).", "r²SCAN single point, 2 runs (9 atoms): 8 s (80 k-points, spin-polarised) and 8 s (252 k-points) on 4 vCPUs (AMD EPYC).", "r²SCAN relaxation (9 atoms, 80 k-points, 5 steps): 10 s on 4 vCPUs (AMD EPYC).", "r²SCAN single point with band energies, 2 runs (9 atoms, 80 k-points): 5 s (bands at 14 k-points) and 7 s (bands at 52 k-points) on 4 vCPUs (AMD EPYC).", "Together these used 3.4 vCPU-minutes."]}}